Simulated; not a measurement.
{"formula": "Ag2Al2Te3S", "space_group": "C2", "property": "point defect", "of": {"defect": "interstitial H"}, "method": {"name": "HSE06 supercell at one k-point, with the atoms held where r²SCAN+rVV10 left them after a search in PBEsol, and corrected for its size", "program": "VASP 6.6.1, with our DFT code for the band gap and the permittivities, and pydefect 0.10.1 for the correction", "known_error": "Hydrogen's levels were 0.09 eV from measured ones on average in eight semiconductors."}, "notes": ["Charges from +1 to −1 were calculated, in a supercell of 48 atoms whose images lie 11.5 Å apart. There, at one mean-value k-point, away from Γ, VASP relaxed twelve defect structures with PBEsol, and then, with r²SCAN+rVV10, the best at each charge that the defect held. A relaxation stops, often at its first step in the second functional, once it is predicted to gain under 4 meV more in the first or 8 meV in the second, and that gain is counted. One that runs out of steps may have up to 50 meV left. The size correction (after Kumagai and Oba) uses a static permittivity of 8.9 to 9.5 by axis.", "Only its likeliest places were calculated, so a lower one may have been missed. Only the nearest neighbours are listed, so longer bonds may be left out.", "The remaining notes are on the crystal's structure and ground state.", "r²SCAN+rVV10 puts Cu's and Ag's filled d levels too high, so such a compound's gap is typically 0.6 to 1.1 eV too narrow, and can close."], "structure": {"cell": {"a": 12.931, "b": 6.252, "c": 6.12, "beta": 116.75}, "sites": [["Ag", "4c", 0.1121, 0, 0.8313], ["Al", "4c", 0.1183, 0.4647, 0.3849], ["Te", "2a", 0, 0.7032, 0], ["Te", "4c", 0.2476, 0.2207, 0.2635], ["S", "2b", 0, 0.2751, 0.5]], "relaxed_in": "r²SCAN+rVV10", "starting_structure": "a calculated one, made by putting other elements into a structure from the Materials Project or the Crystallography Open Database and relaxing it with the learned potential PET-OMat"}, "values": {"host_band_gap_eV": 2.15, "stable_charges": [1, -1], "transition_levels": [{"charges": "+1/-1", "above_valence_band_eV": 0.96, "below_conduction_band_eV": 1.19}]}, "ground_state": {"method": "r²SCAN+rVV10", "program": "our DFT code", "energy_above_hull_meV_per_atom": 37, "magnetic_order": "none"}, "notes_on_the_results": {"notes": ["VASP then ran HSE06 on three of the defect's structures and on the perfect cell, with the atoms held. Those are the states that were stable in r²SCAN or might become so, and the hybrid hasn't tested any other charge. The valence-band top is the perfect cell's highest level, moved by r²SCAN's step from its k-point to the true top, and the gap of 2.2 eV is HSE06's by our DFT code. These values leave out spin–orbit coupling, which narrows the ground state's gap by 0.09 eV.", "As the Fermi level rises through the gap, the defect's charge goes from +1 to −1. (+1/−1) lies 0.96 eV above the valence-band top and 1.19 eV below the conduction-band bottom. It takes more than one electron at once (negative U), and there the charge 0 lies 0.82 eV higher.", "Counting from the valence-band top, the study from r²SCAN+rVV10's energies, in the same gap, has (+1/−1) at 0.85 eV.", "At a charge of +1, it has 1 S at 1.36 Å, and one Ag atom has moved 1.0 Å away from it. At a charge of −1, it has 2 Al at 1.78 Å."]}, "run_times": {"this_property": ["Our DFT code, r²SCAN single point, 2 runs (8 atoms): 8 s (48 k-points) and 11 s (180 k-points) on 4 vCPUs.", "Our DFT code, r²SCAN single point with band energies, 3 runs (8 atoms): from 8 s (48 k-points, bands at 5 k-points) to 20 s (48 k-points, bands at 106 k-points) on 4 vCPUs, summing to 36 s.", "Our DFT code, HSE06 single point with band energies (8 atoms, 50 k-points, bands at 4 k-points): 2.2 min on 16 vCPUs (AMD EPYC).", "Our DFT code, r²SCAN DFPT Γ-point phonons, permittivity and Born charges with their ground state (8 atoms, 72 k-points, further k-points of its own for the field's response): 76 s on 16 vCPUs (Intel Xeon).", "pydefect, finite-size charge corrections, 14 runs: 2 to 4 s each on 4 vCPUs (AMD EPYC), summing to 49 s.", "Its runs, timed or not, include those on the perfect crystal, and the semilocal search for the defect's structures."]}}